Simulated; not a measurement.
{"formula": "Ho3Cu3Sb4", "space_group": "I-43d", "property": "band gap under pressure", "method": {"name": "r²SCAN, from cells of slightly less and more volume with the shape and atoms relaxed, at 0 K", "program": "our DFT code", "known_error": "In our tests of r²SCAN on nine mostly stiff crystals without moments, the gap's dE/d ln V was on average 1.0 eV from the measured one and its dE/dP 7 meV per GPa, though a soft crystal's error per GPa can be many times that; none of those tests used our PAW files with 4f in the core."}, "notes": ["With 4f held in the core, the band edges are those of the other electrons, and the real crystal may have a 4f level between them.", "The slopes leave out spin–orbit coupling, which can change them.", "The remaining notes are on the crystal's structure and ground state.", "Ho is calculated as trivalent, with its 4f electrons held in the core, so their moment and levels are left out. Its PAW file is pslibrary's, regenerated with an added f projector that was set by agreement with VASP.", "With spin–orbit coupling a gap in r²SCAN is usually too narrow, so it needn't be nearer the real one than the gap without.", "The ground state's values with spin–orbit coupling are our DFT code's without it, plus the changes that VASP finds in r²SCAN, since our DFT code can't add it with our PAW files that hold 4f electrons in the core."], "caution": "Some of these results are doubtful; see the notes after them.", "values": {"gap_slope_with_pressure_meV_per_GPa": -0.9, "gap_slope_with_log_volume_eV": 0.08, "least_direct_gap_slope_with_log_volume_eV": -0.63, "hydrostatic_bulk_modulus_GPa": 85.2}, "structure": {"cell": {"a": 9.512}, "sites": [["Ho", "12a", 0.375, 0, 0.25], ["Cu", "12b", 0.875, 0, 0.25], ["Sb", "16c", 0.0788, 0.0788, 0.0788]], "relaxed_in": "r²SCAN", "starting_structure": "a calculated one from the Materials Project"}, "ground_state": {"method": "r²SCAN", "program": "our DFT code", "energy_above_hull_meV_per_atom": 0, "band_gap_eV": 0.45, "band_gap_with_spin_orbit_eV": 0.34, "magnetic_order_without_4f_moments": "none"}, "notes_on_the_results": {"notes": ["With 2% less and more volume (steps of 0.02 in ln V), and the shape and atoms relaxed, the pressure changes by +1.78 and −1.63 GPa, which is a bulk modulus of 85.2 GPa.", "The r²SCAN gap changes by −2 meV when squeezed and by +1 meV when stretched, so dE/d ln V is 0.08 eV and dE/dP is −0.9 meV per GPa.", "The least direct gap changes by +13 meV when squeezed and by −12 meV when stretched, so its dE/d ln V is −0.63 eV and its dE/dP is 7.4 meV per GPa.", "A slope of under 1 eV in the volume is within the method's error, so even its sign is unsure.", "The remaining notes are on the crystal's structure and ground state.", "The ground state's band edges weren't searched for again with spin–orbit coupling, so its gap with that may be too wide.", "Without spin–orbit coupling, a narrow gap in r²SCAN of a compound of Sb, Te, Hg or Tl can be too wide as well as too narrow."]}, "run_times": {"this_property": ["Our DFT code, r²SCAN relaxation in a fixed cell, 3 runs (20 atoms, 5×5×5 k-mesh): from 15 s (1 step) to 33 s (3 steps) on 16 vCPUs (AMD EPYC), summing to 73 s.", "Our DFT code, r²SCAN single point with band energies, 3 runs (20 atoms, 4×4×4 k-mesh, bands at 10 k-points): 28 to 34 s each on 4 vCPUs (AMD EPYC), summing to 91 s.", "Together these used 26 vCPU-minutes."]}}